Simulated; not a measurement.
{"formula": "TiVO4", "space_group": "Pmn2_1", "property": "magnetic ordering temperature, exchange couplings and magnons", "method": {"name": "r²SCAN+U (U = 1.4 eV on Ti and 1 eV on V) fit to collinear orders' energies, with a classical Monte Carlo", "program": "The DFT code and UppASD 6.0.2", "known_error": "On oxides and fluorides with a U it was mostly too low, and came within a quarter of the measured ordering temperature for 7 of 9 in our first test but only 1 of 11 in a second, where it gave 0.1 to 2 times the measured one, and it was far too high for a ferromagnetic iodide."}, "notes": ["These values belong to the calculated collinear order, which may well not be the real one, and another order would have others.", "The couplings are from the energies of collinear orders, with the relaxed crystal held. 13 runs were made, in cells of up to 24 atoms. The k-meshes have 64 to 128 points.", "The Curie–Weiss temperature is much rougher than an ordering temperature, and can have the wrong sign where couplings compete.", "A coupling's neighbours are the number of such pairs that an atom of its first site has, on average.", "With the same couplings, quantum spins S would have mean-field and Curie–Weiss temperatures (S + 1)/S times as large as these classical ones.", "With a U the couplings and magnons may still be too strong. Classical spins order too low, which can hide that in the temperature.", "The remaining notes are on the crystal's structure and ground state.", "r²SCAN+U can choose the wrong magnetic order, or give one to a crystal that really has none.", "A U can give moments to a compound with one d electron that really has none, as it does the metal SrVO₃, and VO₂, whose ions really pair."], "caution": "The crystal's structure or ground state is in some doubt; see the notes after the results.", "structure": {"cell": {"a": 3.829, "b": 3.695, "c": 9.579}, "sites": [["Ti", "2a", 0, 0.2391, 0], ["V", "2a", 0, 0.7019, 0.263], ["O", "2a", 0, 0.2452, 0.2231], ["O", "2a", 0, 0.2488, 0.8012], ["O", "2a", 0, 0.7435, 0.0525], ["O", "2a", 0, 0.7502, 0.4612]], "relaxed_in": "r²SCAN+U (U = 1.4 eV on Ti and 1 eV on V)", "starting_structure": "a calculated one from the Alexandria database"}, "values": {"curie_temperature_K": 30, "mean_field_temperature_K": 41, "curie_weiss_temperature_K": 41, "model_keeps_the_order": true, "magnon_bandwidth_meV": 33, "spin_wave_stiffness_meV_Å2": 62, "exchange_stiffness_pJ_per_m": 0.37, "mean_spins_with_what_they_induce_μB": {"V": 1.0}, "chief_couplings": [{"pair": "V–V", "distance_Å": 3.69, "neighbours": 2, "J_meV": 2.29}, {"pair": "V–V", "distance_Å": 3.83, "neighbours": 2, "J_meV": 1.39}, {"pair": "V–V", "distance_Å": 5.32, "neighbours": 4, "J_meV": 0.43}, {"pair": "V–V", "distance_Å": 5.37, "neighbours": 4, "J_meV": 0.2}, {"pair": "V–V", "distance_Å": 5.61, "neighbours": 4, "J_meV": 0.19}]}, "ground_state": {"method": "r²SCAN+U", "program": "dft", "energy_above_hull_meV_per_atom": 25, "magnetic_order": "ferromagnetic", "kind_of_order_is_decided_in_this_method": false}, "notes_on_the_results": {"notes": ["They are fitted to E = −Σ J e·e over pairs of unit vectors, so a positive J favours parallel spins. There are 5 couplings, out to 5.6 Å, which take in those of longer bonds. The fit misses the energies by 0.01 meV per spin, where those energies span 8.2 meV per spin.", "All of one atom's couplings add up to: V +10.7 meV.", "In the model this order is stable against every small turn, so no spiral, canting or other order lies lower.", "The magnons are from linear spin-wave theory without anisotropy. Their stiffness is the geometric mean of three principal values that run from 36 to 91 meV Å².", "The remaining notes are on the crystal's structure and ground state.", "Another structure of this formula, one from Alexandria in space group C2/m, lies 23 meV per atom below the crystal.", "The magnetic order is undecided, since the lowest states are too close to rank with confidence.", "The gap depends on the order: in r²SCAN+U and on the same k-points, another state, with opposed spins and no net moment, has a gap that is 0.06 eV wider."]}, "run_times": {"this_property": ["r²SCAN+U single point, 4 runs (spin-polarised): from 17 s (12 atoms, 128 k-points) to 38 s (24 atoms, 64 k-points) on 4 vCPUs (AMD EPYC), summing to 1.7 min.", "r²SCAN+U single point, 9 runs (24 atoms, spin-polarised): from 16 s to 25 s (both of those: 72 k-points) on 16 vCPUs (AMD EPYC), summing to 3.0 min.", "UppASD, classical Heisenberg Monte Carlo temperature scan with the model's ground state and spin waves (2 spins and 16 couplings per cell, supercells of some thousands of spins): 14 s on 16 vCPUs (Intel Xeon).", "Together these used 59 vCPU-minutes."]}}